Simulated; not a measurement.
{"material": "amorphous SiO₂/largely crystalline HfO₂ with an oxide layer of 50% Dy and 50% W", "family": "dipole layers between amorphous silica and largely crystalline hafnia", "design": {"dopant": "Dy", "codopant": "W", "share": 50}, "added_cations_1e14_per_cm2": {"Dy": 3.63, "W": 3.63}, "method": "Learned potentials made this structure. NEP89 quenched the two films, and PET-MAD relaxed them, and then, with every mass set to 25 u, melted the middle of the stack at 5000 K, held it at 3200 K for 4.5 ps, cooled it to 1400 K in 9 ps and then to 100 K, and relaxed it. r²SCAN in our DFT code at 500 eV (PAW, Γ point, dipole correction) then relaxed it for up to 12 steps, towards 0.12 eV/Å. Atoms tagged 0 stayed where the potentials put them, and those tagged 2 moved as one body. The undoped stacks' and crystalline oxides' values were calculated beforehand in our DFT code, with the same PAW files. A threshold shift is the vacuum step of a blank, which is the same stack with a layer of HfO₂, less this stack's. The learned potential is poor for open 4f shells, so it melted Y in place of Dy, and only the DFT relaxation tells the two apart. There Dy is trivalent, with its 4f electrons held in the core, so their levels are left out of the gap.", "check_against_measurements": "This method missed its check: for six elements, differences between mean shifts were 0.32 V off, where 0.25 was allowed and predicting no change gives 0.44. That supports a large change's direction, and not its size. The other quantities are unchecked. Measured with Dy alone, in other stacks: about −0.25 V from a 1 nm cap, of which an unknown share reached the interface (Van Elshocht et al., Journal of Vacuum Science and Technology B 27, 209, 2009). No measured shift was compared for W.", "limits": "There is no silicon channel, gate metal or fixed charge, and the layer was put at the interface by hand. The potentials have no explicit long-range electrostatics. PET-MAD's energies favour large dipoles more than r²SCAN's do, so it probably exaggerates differences between layers. The slab's free faces can set its gap. The melt's height is fixed by an assumed volume for each oxide, which the added thickness mostly repeats.", "note": "This is one small glass. Its step scatters from glass to glass by 0.6 to 1.2 V, depending on the layer, so only the mean of many is a prediction. A state's shares are as our DFT code divides it among the atoms, and another division would give other shares.", "caution": "Some of these results are doubtful; see the notes after them.", "zero_of_the_shifts": "The blank only adds HfO₂ to HfO₂, which should shift nothing, yet its vacuum step lies 0.26 ± 0.05 V from that of the stack with no layer, for an unknown cause. So the zero of these shifts is unsure by about that much, and those from the blank were mostly more negative than the measured ones.", "threshold_shift_of_all_cells_V": {"mean": -0.297, "standard_error": 0.073, "cells": 128, "mean_from_the_stack_with_no_layer": -0.032}, "r2SCAN": {"vacuum_step_hafnia_less_silica_eV": -1.925, "slab_gap_eV": 2.965, "highest_filled_state_shares": {"O": 0.94, "Si": 0.0, "Hf": 0.05, "W": 0.0, "Dy": 0.01}, "lowest_empty_state_shares": {"O": 0.35, "Si": 0.0, "Hf": 0.06, "W": 0.58, "Dy": 0.0}, "threshold_shift_V": 0.78, "largest_force_left_eV_per_angstrom": 0.111, "dopants": {"Dy": {"effective_coordination_number": 4.93, "oxygen_bond_angstrom": 2.238, "share_of_its_oxygens_on_Si": 0.33, "share_of_its_oxygens_on_Hf": 0.39}, "W": {"effective_coordination_number": 4.27, "oxygen_bond_angstrom": 1.817, "share_of_its_oxygens_on_Si": 0.0, "share_of_its_oxygens_on_Hf": 0.61}}, "Si_O_Si_bridges": 44, "oxygens_on_one_Si": 8, "O_O_bonds": 0}, "structure_from_the_learned_potentials": {"cell_angstrom": [10.5, 10.5, 30.0], "elements": "O O O O O O O O O Si O O Si Si O Si Si Si O O O O O O O Si O O O O O Si O O O O O O O O O O Si Si Si O Si O O O Si O O O Si Si O O Si Si Si O Si O Si Si O O Si O Si Si O Hf O O Hf Hf Hf O O Hf Hf O O O O Hf O O O O Hf Hf Hf Hf Hf O O O O Hf Hf O O O Hf O Hf O O O Hf Hf O O Hf O O Hf O Hf O O O Hf Hf O O O O O O Hf O O O O O O O O O O O W O O O W O Dy O W Dy O O O O O O O O Dy O O O Dy O W", "tags": "01101110110101000101001000100111001000011100110111111101000100000100111121112212122111121122111111222112222212221121222222121221111122122212111111111111111111111111111111", "positions_angstrom": [[2.528, 2.356, 7.808], [2.463, 8.213, 11.089], [10.024, 1.25, 12.998], [9.384, 2.866, 5.535], [2.808, 3.56, 11.752], [0.989, 5.689, 11.364], [9.283, 6.648, 12.36], [5.701, 1.542, 8.193], [4.07, 1.928, 10.202], [2.39, 8.639, 9.547], [9.777, 0.232, 5.804], [10.14, 7.884, 10.234], [1.121, 2.605, 8.582], [9.64, 2.838, 13.293], [4.651, 5.591, 5.265], [5.046, 5.304, 8.419], [5.757, 1.38, 6.58], [10.164, 9.441, 9.697], [10.267, 6.33, 7.62], [8.423, 3.195, 12.243], [6.161, 8.542, 7.922], [0.676, 4.146, 8.425], [4.573, 8.314, 13.035], [8.3, 8.687, 6.253], [2.06, 7.514, 8.406], [2.782, 2.344, 6.189], [2.624, 0.833, 12.111], [6.246, 7.569, 5.48], [6.214, 5.723, 7.388], [9.427, 10.368, 10.798], [1.237, 9.799, 9.461], [10.083, 6.417, 10.954], [2.756, 3.814, 5.501], [6.211, 10.37, 6.106], [6.709, 2.145, 10.483], [10.495, 1.789, 7.74], [9.468, 9.701, 8.259], [2.093, 6.323, 6.096], [4.251, 1.66, 5.967], [3.862, 9.178, 9.066], [1.376, 2.166, 10.111], [5.867, 8.447, 10.601], [6.706, 8.83, 6.426], [8.045, 3.649, 6.121], [5.602, 7.647, 11.97], [5.778, 3.026, 12.774], [3.29, 5.213, 6.084], [9.186, 9.229, 13.122], [0.463, 3.731, 12.999], [4.741, 6.667, 9.22], [2.708, 2.032, 11.068], [5.431, 4.033, 9.316], [7.504, 0.78, 12.512], [6.987, 7.827, 12.846], [1.117, 7.121, 7.134], [7.053, 2.318, 12.054], [1.428, 1.684, 5.54], [7.371, 4.934, 5.293], [9.78, 4.975, 8.387], [1.666, 4.617, 12.402], [6.162, 5.963, 5.782], [6.855, 2.518, 6.145], [9.676, 9.382, 6.688], [8.59, 4.231, 7.561], [10.389, 1.69, 6.108], [5.171, 8.231, 9.144], [3.717, 4.89, 7.614], [0.492, 8.458, 6.443], [9.011, 0.158, 12.347], [9.333, 5.42, 9.892], [5.446, 2.413, 9.527], [8.563, 7.736, 13.316], [3.551, 9.14, 24.735], [3.604, 4.272, 19.34], [10.349, 3.008, 20.502], [10.234, 4.058, 17.624], [1.802, 2.739, 24.305], [1.803, 7.988, 24.302], [5.335, 1.76, 20.63], [7.054, 6.699, 24.671], [3.547, 2.792, 20.853], [3.551, 5.324, 23.204], [5.302, 7.987, 24.303], [0.074, 0.581, 21.141], [7.104, 0.287, 21.015], [5.432, 5.383, 14.738], [5.315, 8.403, 19.099], [0.056, 0.074, 23.204], [0.121, 5.543, 21.059], [3.723, 4.432, 17.367], [0.05, 3.89, 24.728], [5.301, 9.454, 22.915], [1.78, 1.656, 20.629], [7.069, 9.407, 19.399], [5.288, 6.968, 20.592], [8.745, 1.608, 20.622], [4.644, 4.678, 13.083], [7.057, 2.855, 21.049], [0.053, 6.7, 24.671], [3.554, 1.45, 24.677], [1.803, 4.203, 22.913], [5.324, 5.384, 16.799], [3.679, 9.615, 19.204], [8.805, 9.458, 22.911], [1.804, 1.477, 22.723], [8.806, 6.729, 22.717], [8.802, 2.737, 24.298], [0.053, 9.141, 24.729], [7.062, 4.215, 19.465], [7.05, 3.888, 24.724], [5.299, 1.475, 22.717], [7.054, 1.448, 24.668], [8.858, 6.974, 20.571], [1.727, 7.016, 20.635], [5.302, 6.726, 22.719], [6.455, 7.078, 16.786], [5.301, 2.738, 24.298], [8.802, 4.206, 22.91], [8.808, 1.478, 22.715], [0.052, 5.323, 23.203], [1.805, 6.725, 22.719], [7.053, 0.072, 23.202], [8.24, 2.588, 18.897], [3.552, 3.891, 24.73], [8.986, 10.47, 19.195], [7.051, 5.323, 23.202], [3.552, 0.073, 23.208], [5.366, 5.657, 19.028], [6.186, 1.956, 16.476], [0.06, 8.947, 17.178], [3.416, 8.126, 20.664], [3.894, 10.383, 17.219], [1.805, 9.452, 22.911], [8.804, 7.99, 24.299], [3.476, 0.31, 20.913], [3.552, 6.698, 24.674], [0.053, 1.449, 24.674], [5.3, 4.205, 22.908], [2.421, 8.256, 18.181], [7.053, 9.139, 24.728], [5.344, 3.157, 19.158], [1.667, 5.629, 19.085], [3.584, 5.586, 21.003], [7.035, 5.574, 21.03], [5.316, 6.057, 11.884], [0.265, 4.381, 19.276], [0.087, 8.061, 20.426], [7.071, 9.893, 17.312], [10.176, 1.165, 17.062], [5.619, 0.297, 16.747], [2.051, 8.86, 15.019], [8.544, 6.62, 17.024], [5.447, 0.418, 19.068], [2.199, 7.734, 16.417], [2.668, 9.342, 12.851], [8.358, 7.37, 14.871], [8.977, 5.382, 19.228], [9.119, 3.058, 14.774], [7.078, 8.082, 20.947], [8.339, 7.869, 18.776], [5.55, 10.049, 15.131], [1.639, 0.26, 18.972], [1.798, 3.157, 19.154], [5.907, 7.87, 14.911], [0.936, 6.548, 16.327], [3.839, 7.029, 16.116], [2.72, 5.302, 13.416], [8.416, 2.741, 16.704], [7.217, 4.595, 17.265], [0.008, 10.367, 18.17]]}, "structure_after_r2SCAN": {"cell_angstrom": [10.5, 10.5, 30.0], "elements": "O O O O O O O O O Si O O Si Si O Si Si Si O O O O O O O Si O O O O O Si O O O O O O O O O O Si Si Si O Si O O O Si O O O Si Si O O Si Si Si O Si O Si Si O O Si O Si Si O Hf O O Hf Hf Hf O O Hf Hf O O O O Hf O O O O Hf Hf Hf Hf Hf O O O O Hf Hf O O O Hf O Hf O O O Hf Hf O O Hf O O Hf O Hf O O O Hf Hf O O O O O O Hf O O O O O O O O O O O W O O O W O Dy O W Dy O O O O O O O O Dy O O O Dy O W", "tags": "01101110110101000101001000100111001000011100110111111101000100000100111121112212122111121122111111222112222212221121222222121221111122122212111111111111111111111111111111", "positions_angstrom": [[2.528, 2.356, 7.808], [2.489, 8.276, 11.071], [10.105, 1.317, 12.974], [9.384, 2.866, 5.535], [2.886, 3.606, 11.692], [1.08, 5.731, 11.278], [9.42, 6.69, 12.361], [5.701, 1.542, 8.193], [4.112, 1.916, 10.199], [2.403, 8.663, 9.518], [9.777, 0.232, 5.804], [10.18, 7.918, 10.212], [1.121, 2.605, 8.582], [9.728, 2.911, 13.224], [4.651, 5.591, 5.265], [5.046, 5.304, 8.419], [5.757, 1.38, 6.58], [10.2, 9.473, 9.678], [10.267, 6.33, 7.62], [8.514, 3.235, 12.16], [6.161, 8.542, 7.922], [0.676, 4.146, 8.425], [4.673, 8.312, 12.988], [8.3, 8.687, 6.253], [2.06, 7.514, 8.406], [2.782, 2.344, 6.189], [2.673, 0.894, 12.124], [6.246, 7.569, 5.48], [6.214, 5.723, 7.388], [9.495, 10.425, 10.777], [1.264, 9.831, 9.406], [10.156, 6.448, 10.918], [2.756, 3.814, 5.501], [6.211, 10.37, 6.106], [6.761, 2.16, 10.454], [10.495, 1.789, 7.74], [9.468, 9.701, 8.259], [2.093, 6.323, 6.096], [4.251, 1.66, 5.967], [3.87, 9.19, 9.024], [1.403, 2.183, 10.114], [5.901, 8.489, 10.557], [6.706, 8.83, 6.426], [8.045, 3.649, 6.121], [5.705, 7.666, 11.917], [5.877, 3.072, 12.749], [3.29, 5.213, 6.084], [9.28, 9.291, 13.098], [0.553, 3.795, 12.928], [4.736, 6.672, 9.219], [2.751, 2.065, 11.049], [5.441, 4.037, 9.318], [7.59, 0.835, 12.502], [7.101, 7.87, 12.766], [1.117, 7.121, 7.134], [7.139, 2.36, 12.011], [1.428, 1.684, 5.54], [7.371, 4.934, 5.293], [9.78, 4.975, 8.387], [1.758, 4.676, 12.329], [6.162, 5.963, 5.782], [6.855, 2.518, 6.145], [9.676, 9.382, 6.688], [8.59, 4.231, 7.561], [10.389, 1.69, 6.108], [5.168, 8.235, 9.127], [3.717, 4.89, 7.614], [0.492, 8.458, 6.443], [9.099, 0.22, 12.325], [9.358, 5.445, 9.896], [5.477, 2.418, 9.521], [8.668, 7.794, 13.267], [3.578, 9.247, 24.621], [3.644, 4.349, 19.219], [10.386, 3.099, 20.393], [10.254, 4.152, 17.516], [1.828, 2.846, 24.191], [1.829, 8.095, 24.189], [5.368, 1.842, 20.51], [7.08, 6.806, 24.558], [3.58, 2.879, 20.732], [3.578, 5.431, 23.091], [5.329, 8.094, 24.19], [0.103, 0.673, 21.02], [7.124, 0.385, 20.898], [5.524, 5.466, 14.647], [5.33, 8.487, 18.992], [0.082, 0.181, 23.09], [0.157, 5.631, 20.949], [3.768, 4.515, 17.258], [0.076, 3.997, 24.615], [5.327, 9.561, 22.802], [1.808, 1.75, 20.508], [7.085, 9.484, 19.288], [5.308, 7.058, 20.476], [8.775, 1.693, 20.513], [4.733, 4.725, 13.009], [7.091, 2.951, 20.944], [0.079, 6.807, 24.557], [3.58, 1.557, 24.564], [1.829, 4.31, 22.799], [5.389, 5.447, 16.695], [3.696, 9.708, 19.087], [8.831, 9.565, 22.798], [1.831, 1.584, 22.609], [8.832, 6.836, 22.603], [8.828, 2.844, 24.184], [0.08, 9.248, 24.615], [7.099, 4.299, 19.368], [7.076, 3.995, 24.61], [5.325, 1.582, 22.603], [7.08, 1.555, 24.554], [8.878, 7.072, 20.468], [1.759, 7.107, 20.522], [5.328, 6.833, 22.606], [6.541, 7.126, 16.716], [5.327, 2.845, 24.184], [8.828, 4.314, 22.796], [8.834, 1.585, 22.602], [0.078, 5.43, 23.089], [1.831, 6.832, 22.606], [7.079, 0.179, 23.088], [8.29, 2.671, 18.802], [3.579, 3.998, 24.617], [9.0, 10.545, 19.097], [7.078, 5.43, 23.089], [3.579, 0.18, 23.095], [5.405, 5.739, 18.923], [6.218, 2.042, 16.357], [0.018, 8.987, 17.102], [3.433, 8.22, 20.547], [3.915, 10.47, 17.104], [1.832, 9.559, 22.797], [8.83, 8.097, 24.186], [3.505, 0.403, 20.798], [3.578, 6.806, 24.561], [0.079, 1.556, 24.561], [5.326, 4.312, 22.795], [2.447, 8.348, 18.063], [7.079, 9.246, 24.614], [5.388, 3.236, 19.048], [1.673, 5.726, 18.956], [3.602, 5.681, 20.883], [7.063, 5.675, 20.921], [5.442, 6.075, 11.812], [0.291, 4.472, 19.165], [0.116, 8.15, 20.33], [7.077, 9.962, 17.199], [10.175, 1.208, 16.964], [5.637, 0.383, 16.63], [2.117, 8.918, 14.943], [8.615, 6.667, 16.938], [5.47, 0.499, 18.943], [2.298, 7.773, 16.312], [2.788, 9.4, 12.82], [8.431, 7.446, 14.82], [9.011, 5.466, 19.14], [9.195, 3.172, 14.696], [7.097, 8.184, 20.847], [8.359, 7.944, 18.682], [5.574, 10.118, 15.021], [1.661, 0.343, 18.859], [1.828, 3.248, 19.034], [6.03, 7.942, 14.836], [1.034, 6.597, 16.212], [3.961, 7.113, 16.035], [2.816, 5.37, 13.336], [8.432, 2.801, 16.595], [7.278, 4.655, 17.174], [0.017, 10.417, 18.077]]}, "notes_on_the_results": {"known_limit": "Where our DFT code holds a lanthanide's 4f shell in the core, it uses pslibrary's PAW files with an added f projector. That projector was set by agreement with VASP, so a repeat in VASP isn't wholly independent. "}, "run_times": ["melt and quench of 2 cells with the learned potential PET-MAD, 64 runs (170 atoms): 2,054 to 5,430 s each on 4 vCPUs (AMD EPYC, Intel Xeon).", "r²SCAN relaxation in our DFT code, 128 runs (170 atoms): 115 to 960 s each on 16 vCPUs (AMD EPYC, Intel Xeon).", "HSE06 single point in our DFT code, 4 runs (170 atoms): 704 to 1,156 s each on 16 vCPUs (AMD EPYC, Intel Xeon)."]}